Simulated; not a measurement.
{"material": "amorphous Si₃N₄", "defect": "Pb in place of Si", "method": "These results are calculated by density functional theory, in the hybrid HSE06 unless a key names another functional. The film is modelled by 6 periodic cells, with no surface, which were chosen from 32 for a low energy, a wide gap and few dangling bonds. First learned NEP potentials quenched them from the melt at about 20 K/ps and a chosen density, with springs against gas molecules, and the learned PET-MAD-S 1.6 annealed those. r²SCAN then aged each by keeping whichever of over 100 local disturbances lowered it, and r²SCAN+rVV10 relaxed it to zero stress. Plain r²SCAN then relaxed its atoms once more. Each site is a random Si atom of a cell. The film only relaxes about the defect, and isn't melted or annealed with it, so an impurity that was there during growth may be bonded otherwise. Our plane-wave PAW DFT code relaxed each charge at fixed volume and spin, first in r²SCAN (500 eV) from distorted starts and from the neighbouring charges' structures, and then in HSE06 (450 eV) from the best of those, at Γ. Spin–orbit coupling and zero-point motion are left out. Charged cells have Kumagai and Oba's correction, and vertical levels that of Gake et al., both in our own code, with the film's dielectric constants from perturbation theory in r²SCAN, at Γ in one to three of its cells.", "known_error": "In our tests, mostly on vacancies, H and main-group guests in oxides and nitrides, a site's thermodynamic level in HSE06 moved by 0.05 eV in VASP at the same structures (root mean square), by 0.2 in a cell four times as large, and by 0.2 with 60% more starts, which moved a mean of six sites by 0.1. Most hardly moved, and a few by 1 eV or more. Those starts moved HSE06's vertical levels by 0.4 eV, and formation energies in both HSE06 and r²SCAN by 0.2, apart from two sites in Si₃N₄. Where we compared them, HSE06's gaps of such cells lay from about 1.5 eV under measured ones (SiO₂ and AlN) to about 1 over (Nb₂O₅), so whether a level near an edge is in a real film's gap isn't settled.", "check_against_measurements": "We found no measured level of an identified defect in an amorphous nitride. In HSE06, eleven vertical levels in amorphous oxides were 0.9 eV from measured absorption, photoemission and detrapping energies (root mean square), which misses our bar of 0.6, though an absorption also has the attraction that these leave out. The error in a change was 1.2 eV, against 2.1 for predicting none. HSE06's thermodynamic levels in two silicate glasses failed against redox potentials in melts: under 80% of pairs were in order, and changes were worse than predicting none. A melt compensates each charge and these cells don't, and the errors follow the defect's charge, by about 1 eV for each unit.", "definitions": "A level is the Fermi level at which two relaxed charges are equal in energy, whatever barrier lies between them. A vertical level keeps the atoms of its first charge, and has no attraction between electron and hole. Each method's edges are its own highest filled and lowest empty levels of the same cell with nothing added. They can be tail states, and they and the film's own traps can lie on the miscoordinated atoms that a fast quench leaves. U is the level at which a charge gains an electron less that at which it loses one. It is given only at sites where every carrier is on or beside the defect, and the spin on the Pb changes in both steps with no bond between anions made or broken, so its mean needn't be the difference of the mean levels. A carrier counts as spread if under about half of it lies in a sphere of 15 atoms' volume. So small a cell can't hold a shallow, hydrogen-like state. A state with no unpaired electron is spin-restricted. Each method has its own state of each charge, which is the lowest that it found, except that one with a spread carrier has to be 0.7 eV lower to count, and one with a carrier trapped elsewhere 0.5 eV. Charges that weren't tried can be lower, as the film itself can trap further carriers. A bond is any contact within 0.45 Å of the covalent radii's sum that no third atom bridges at over 80°. Formation energies have the Fermi level at the method's own valence edge, and exchange atoms with fcc Pb and Si. They leave out what the glass itself gained, where undoing the defect shows a gain. If the Pb held all the change, its formal valence would be the charge plus 4. An atom's spin or share is that in its Voronoi cell.", "charges_tried": ["+1", "0", "−1", "−2"], "site": "6 of 6", "place_angstrom": [1.17, 6.35, 0.41], "bonds_of_the_Si_that_was_there_in_r2scan": "N at 1.60, N at 1.75, N at 1.79, N at 1.84 Å", "the_host_cells_atoms_by_number_of_bonds_in_r2scan": {"N": {"2": 1, "3": 60, "4": 3}, "Si": {"4": 46, "5": 2}}, "structure_before_relaxing_made_from_the_r2scan_host": {"lattice_angstrom": [[10.866, -0.088, 0.295], [-0.088, 10.494, 0.04], [0.295, 0.04, 10.724]], "positions_angstrom": {"N1": [0.56, 8.47, 8.02], "N2": [6.77, 1.31, 4.65], "N3": [5.46, 4.02, 6.15], "N4": [11.08, 0.32, 6.67], "N5": [6.6, 5.44, 7.87], "N6": [0.58, 2.93, 6.94], "N7": [1.44, 10.17, 0.39], "N8": [7.88, 6.0, 10.3], "N9": [8.5, 2.17, 2.71], "N10": [9.16, 0.1, 4.57], "N11": [7.4, 5.54, 5.11], "N12": [8.8, 4.0, 6.97], "N13": [10.14, 1.67, 0.5], "N14": [2.56, 9.46, 6.2], "N15": [0.53, 8.18, 5.36], "N16": [10.78, 8.97, 2.85], "N17": [2.85, 3.93, 5.92], "N18": [7.27, 5.29, 2.46], "N19": [3.77, 9.6, 8.88], "N20": [6.74, 8.08, 8.52], "N21": [9.9, 2.83, 4.82], "N22": [2.49, 5.02, 10.79], "N23": [3.82, 8.86, 0.98], "N24": [2.73, 0.16, 2.77], "N25": [8.17, 10.1, 2.03], "N26": [4.64, 6.51, 2.17], "N27": [5.17, 9.72, 3.69], "N28": [9.37, 2.07, 8.68], "N29": [5.74, 4.02, 1.01], "N30": [5.74, 1.39, 2.04], "N31": [5.2, 10.49, 7.02], "N32": [3.22, 2.82, 1.86], "N33": [2.08, 2.42, 10.16], "N34": [2.97, 1.57, 7.5], "N35": [4.16, 4.04, 8.75], "N36": [0.48, 3.46, 2.01], "N37": [10.99, 0.88, 2.86], "N38": [0.36, 0.39, 8.91], "N39": [8.87, 3.8, 0.54], "N40": [10.94, 6.4, 10.22], "N41": [3.0, 8.14, 3.52], "N42": [2.31, 6.0, 8.01], "N43": [2.71, 6.46, 5.18], "N44": [4.73, 4.79, 3.91], "N45": [5.19, 7.09, 4.96], "N46": [8.89, 6.88, 6.83], "N47": [2.33, 7.55, 10.11], "N48": [9.02, 7.32, 1.6], "N49": [9.65, 6.61, 4.09], "N50": [7.03, 9.1, 5.88], "N51": [7.68, 1.71, 10.8], "N52": [6.64, 2.66, 8.36], "N53": [9.05, 9.47, 7.54], "N54": [0.88, 6.53, 1.98], "N55": [0.31, 5.39, 5.89], "N56": [9.08, 8.6, 9.98], "N57": [6.46, 8.27, 0.68], "N58": [6.57, 10.36, 9.38], "N59": [4.82, 1.87, 10.21], "N60": [4.96, 6.52, 9.99], "N61": [7.26, 7.85, 3.43], "N62": [4.25, 1.96, 4.33], "N63": [1.7, 2.18, 4.42], "N64": [8.2, 1.24, 6.52], "Si65": [0.89, 9.34, 6.56], "Si66": [2.95, 9.13, 10.43], "Si67": [10.32, 6.74, 5.67], "Si68": [1.88, 3.47, 0.88], "Si69": [6.73, 0.32, 6.06], "Si70": [2.07, 5.41, 6.33], "Si71": [3.76, 9.37, 2.68], "Si72": [5.75, 5.49, 5.22], "Si73": [10.85, 1.45, 8.01], "Si74": [4.27, 3.53, 5.05], "Si75": [6.41, 1.53, 9.67], "Si76": [9.79, 2.87, 1.7], "Si77": [5.62, 3.99, 7.84], "Si78": [3.48, 2.45, 9.13], "Si79": [1.11, 10.22, 2.11], "Si80": [9.62, 10.22, 3.07], "Si81": [3.46, 5.54, 9.41], "Si82": [9.39, 6.96, 10.65], "Si83": [1.24, 7.14, 8.8], "Si84": [5.44, 9.52, 8.44], "Si85": [6.53, 6.42, 9.26], "Si86": [8.01, 6.3, 3.68], "Si87": [8.48, 1.75, 4.43], "Si88": [5.54, 5.07, 2.37], "Si89": [2.92, 1.78, 3.28], "Si90": [7.44, 4.7, 0.83], "Si91": [7.69, 8.43, 1.91], "Si92": [6.12, 8.46, 4.52], "Si93": [4.84, 7.47, 0.77], "Si94": [11.19, 2.34, 3.77], "Si95": [7.95, 5.44, 6.74], "Si96": [9.18, 2.37, 10.31], "Si97": [10.43, 7.3, 2.68], "Si98": [4.79, 2.54, 1.08], "Si99": [10.35, 3.78, 6.24], "Si100": [3.87, 6.66, 3.83], "Si101": [8.17, 2.56, 7.61], "Si102": [7.41, 8.99, 9.97], "Si103": [7.93, 8.29, 7.11], "Si104": [7.45, 1.14, 1.7], "Si105": [10.16, 9.35, 8.9], "Si106": [2.25, 8.09, 5.03], "Si107": [3.48, 10.44, 7.3], "Si108": [5.49, 0.96, 3.66], "Si109": [2.04, 2.47, 6.17], "Si110": [0.99, 1.05, 10.33], "Si111": [9.46, 0.06, 6.2], "Pb112": [1.17, 6.35, 0.41]}}, "gap_in_hse06_ev": 3.91, "gap_in_r2scan_ev": 3.02, "levels": [{"charges": "+1/0", "above_valence_edge_in_hse06_ev": 0.55, "below_conduction_edge_in_hse06_ev": 3.36, "above_valence_edge_in_r2scan_ev": -0.02, "notes_on_hse06": ["Here the spin changes on the atoms beside the Pb, and hardly on the Pb itself."]}, {"charges": "0/−1", "above_valence_edge_in_hse06_ev": 1.81, "below_conduction_edge_in_hse06_ev": 2.1, "above_valence_edge_in_r2scan_ev": 0.96, "notes_on_hse06": ["Here the spin changes on the atoms beside the Pb, and hardly on the Pb itself."]}, {"charges": "−1/−2", "above_valence_edge_in_hse06_ev": 1.45, "below_conduction_edge_in_hse06_ev": 2.46, "above_valence_edge_in_r2scan_ev": 0.85, "notes_on_hse06": ["Here the spin changes on the atoms beside the Pb, and hardly on the Pb itself."]}, {"charges": "0/−2", "above_valence_edge_in_hse06_ev": 1.63, "below_conduction_edge_in_hse06_ev": 2.28, "above_valence_edge_in_r2scan_ev": 0.91}], "vertical_levels": [{"from_charge": "+1", "to_charge": "0", "above_valence_edge_in_hse06_ev": 1.39, "below_conduction_edge_in_hse06_ev": 2.52}, {"from_charge": "0", "to_charge": "+1", "above_valence_edge_in_hse06_ev": -0.29, "below_conduction_edge_in_hse06_ev": 4.2, "notes_on_hse06": ["Here it lies within the valence band."]}, {"from_charge": "−1", "to_charge": "−2", "above_valence_edge_in_hse06_ev": 2.67, "below_conduction_edge_in_hse06_ev": 1.24}], "states_in_hse06": [{"charge": "+1", "unpaired_electrons": 1, "carriers": "on or beside the defect", "lowest_of_the_charges_tried_at_fermi_levels": "below 0.55 eV", "formation_energy_in_r2scan_ev": 6.69, "correction_included_in_hse06_ev": 0.43, "bonds_of_the_added_Pb": "N at 2.03, N at 2.06, N at 2.15, N at 2.17 Å", "atoms_with_most_spin": [{"atom": "N54", "spin": 0.82, "from_the_added_atom_angstrom": 2.0, "bonds": "Si at 1.74, Pb at 2.03 Å"}], "unpaired_electrons_tried_in_either_method": [1], "starts": {"HSE06": 3, "r²SCAN": 14}, "largest_force_ev_per_angstrom": 0.02, "relaxed_positions_of_atoms_that_moved_over_0.15_angstrom": {"N22": [2.74, 4.85, 10.83], "N40": [10.81, 6.37, 10.07], "N54": [0.9, 6.62, 2.66], "Si68": [1.96, 3.34, 0.85], "Si97": [10.29, 7.45, 2.87], "Pb112": [1.07, 6.22, 0.68]}}, {"charge": "0", "unpaired_electrons": 0, "lowest_of_the_charges_tried_at_fermi_levels": "above 0.55 eV and below 1.63 eV", "formation_energy_in_r2scan_ev": 6.68, "bonds_of_the_added_Pb": "N at 1.96, N at 2.09, N at 2.11, N at 2.34 Å", "unpaired_electrons_tried_in_either_method": [0], "starts": {"HSE06": 1, "r²SCAN": 14}, "largest_force_ev_per_angstrom": 0.009, "relaxed_positions_of_atoms_that_moved_over_0.15_angstrom": {"N22": [2.73, 4.87, 10.82], "N47": [2.4, 7.69, 10.0], "N49": [9.48, 6.79, 4.25], "N54": [0.67, 6.32, 2.66], "Si97": [10.31, 7.35, 2.86], "Pb112": [1.35, 6.45, 0.83]}}, {"charge": "−1", "unpaired_electrons": 1, "carriers": "on or beside the defect", "formation_energy_in_r2scan_ev": 7.64, "correction_included_in_hse06_ev": -0.12, "bonds_of_the_added_Pb": "N at 2.15, N at 2.19, N at 2.35, Si at 2.48, N at 2.52 Å", "atoms_with_most_spin": [{"atom": "N54", "spin": 0.8, "from_the_added_atom_angstrom": 2.5, "bonds": "Si at 1.74, Si at 1.82, Pb at 2.52 Å"}], "unpaired_electrons_tried_in_either_method": [1], "starts": {"HSE06": 1, "r²SCAN": 12}, "largest_force_ev_per_angstrom": 0.018, "relaxed_positions_of_atoms_that_moved_over_0.15_angstrom": {"N4": [11.19, 0.37, 6.85], "N7": [1.53, 10.32, 0.44], "N13": [10.21, 1.77, 0.59], "N22": [2.58, 4.89, 10.89], "N28": [9.52, 2.22, 8.75], "N33": [1.76, 2.1, 9.31], "N34": [3.16, 1.59, 7.23], "N36": [0.45, 3.62, 2.24], "N38": [0.05, 0.26, 9.08], "N40": [10.78, 6.37, 10.11], "N41": [2.89, 8.05, 3.48], "N47": [2.26, 7.73, 10.09], "N54": [2.44, 5.42, 2.75], "Si68": [2.13, 4.07, 1.7], "Si73": [11.16, 1.57, 8.31], "Si78": [3.39, 2.39, 8.93], "Si97": [10.22, 7.46, 2.68], "Si100": [3.62, 6.43, 3.7], "Si111": [9.58, 0.15, 6.3], "Pb112": [1.08, 6.51, 0.93]}}, {"charge": "−2", "unpaired_electrons": 0, "carriers": "on or beside the defect", "lowest_of_the_charges_tried_at_fermi_levels": "above 1.63 eV", "formation_energy_in_r2scan_ev": 8.49, "correction_included_in_hse06_ev": 0.08, "bonds_of_the_added_Pb": "N at 2.17, N at 2.22, N at 2.37, N at 2.42, Si at 2.48 Å", "unpaired_electrons_tried_in_either_method": [0, 2], "starts": {"HSE06": 1, "r²SCAN": 31}, "largest_force_ev_per_angstrom": 0.021, "relaxed_positions_of_atoms_that_moved_over_0.15_angstrom": {"N4": [11.21, 0.35, 6.82], "N7": [1.53, 10.31, 0.43], "N22": [2.52, 4.81, 10.79], "N28": [9.52, 2.2, 8.74], "N33": [1.74, 2.07, 9.29], "N34": [3.14, 1.58, 7.21], "N36": [0.4, 3.57, 2.16], "N38": [0.06, 0.24, 9.06], "N40": [10.76, 6.37, 10.1], "N41": [2.89, 8.01, 3.44], "N45": [5.3, 7.18, 5.39], "N47": [2.26, 7.72, 10.1], "N54": [2.25, 5.33, 2.71], "Si68": [2.1, 4.06, 1.65], "Si73": [11.16, 1.55, 8.29], "Si78": [3.38, 2.38, 8.91], "Si81": [3.4, 5.39, 9.42], "Si97": [10.21, 7.44, 2.65], "Si100": [3.37, 6.28, 3.5], "Si111": [9.59, 0.15, 6.29], "Pb112": [1.11, 6.47, 0.97]}}]}